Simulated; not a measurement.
{"formula": "Ca3Au2Al9", "space_group": "Immm", "property": "optical response and colour of a metal", "method": {"name": "r²SCAN", "program": "dft", "known_error": "In our tests on 21 metals, its reflectance near 633 nm missed the measured one by 4 percentage points in the median, but by 19 to 28 in copper, TiN and AuAl₂, and in an earlier test by 38 in VN."}, "notes": ["The spectrum is that of independent particles, without local fields or spin–orbit coupling. The free electrons' damping isn't calculated, but taken as 0.1 eV. The transitions between bands are smeared by 0.1 eV, and their lifetimes, which would smooth peaks and dips, are left out.", "A reflectance is a flat surface's at normal incidence, and the colour is that of its mirror reflection in daylight. They and ε are means over polarisations. The film is free-standing and has that mean ε, and the sunlight is AM1.5G. The sphere is far smaller than the wavelength, and a value for a range is a mean over photon energy. The dip is the lowest clear local minimum from 390 to 750 nm, and its place is only rough.", "The lowest plasmon is taken as the first energy at which ε₁ rises through zero with an ε₂ under 2, or under 5 if that zero is sharp. The strongest peak of energy loss can lie far higher. Over 8 eV ε₁ often grazes zero, so the plasmon can be many eV wide, and another zero could have counted. Its energy hasn't been tested against measurement."], "values": {"unscreened_plasma_energy_of_free_electrons_eV": 4.32, "least_unscreened_plasma_energy_over_polarisations_eV": 3.56, "polarisation_of_plasmon_and_onset": "along a", "lowest_plasmon_eV": 13.89, "interband_onset_eV": null, "reflectance_percent": {"450 nm": 61, "550 nm": 61, "633 nm": 60, "650 nm": 60}, "permittivity_at_633_nm": {"ε1": -0.39, "ε2": 28}, "dip_in_reflectance": {"wavelength_nm": 740, "reflectance_percent": 56}, "interband_ε2": {"0.5 eV": 50, "0.75 eV": 37, "1 eV": 36, "1.25 eV": 30, "1.5 eV": 26, "2 eV": 28, "3 eV": 15, "5 eV": 5.0}, "plasmonic_quality_−ε1/ε2_at_633_nm": 0.01, "colour_CIELAB": {"L*": 82, "a*": 0, "b*": 0, "C*": 0}, "sunlight_absorbed_by_an_opaque_piece_percent": 38, "daylight_through_a_10_nm_film_percent": 17, "width_of_hyperbolic_range_eV": 0.0, "absorption_of_a_small_sphere_in_water_um2_per_um3": {"400 to 700 nm": 12, "700 to 1350 nm": 4.8}, "mean_interband_ε2_from_800_to_2500_nm": 34}, "structure": {"cell": {"a": 4.347, "b": 10.173, "c": 12.567}, "sites": [["Ca", "2a", 0, 0, 0], ["Ca", "4i", 0, 0, 0.3086], ["Au", "4h", 0, 0.2111, 0.5], ["Al", "2d", 0.5, 0, 0.5], ["Al", "8l", 0, 0.2821, 0.1312], ["Al", "8l", 0, 0.3688, 0.3372]], "relaxed_in": "r²SCAN", "starting_structure": "a calculated one from the Alexandria database"}, "ground_state": {"method": "r²SCAN", "program": "dft", "energy_above_hull_meV_per_atom": 66, "magnetic_order": "none"}, "notes_on_the_results": {"notes": ["The free electrons' plasma energy is 4.32 eV (4.8 along a, 4.5 along b and 3.6 along c). The plasmon is given for light polarised along a, where the crystal conducts best. That polarisation's ε₁ first rises through zero at 1.56 eV, but with an ε₂ of 19 that is too damped to count as a plasmon. The lowest zero that is sharp, or has little loss, is the plasmon at 13.89 eV.", "For light polarised along a, the ε₂ of the transitions between bands is already over 1 at 0.3 eV, the lowest energy that is looked at, so no onset is given. A clear window, in which it stays under 1 just above the plasmon, is looked for only where the plasmon lies under 5 eV.", "At 633 nm, by axis, ε is 2.6 + 28i along a, −7.5 + 22i along b and 3.8 + 34i along c. Depending on the polarisation, it reflects 58% along a, 62% along b and 60% along c, a contrast of 5 points by the unrounded values.", "The absorption of a small sphere of it in water has no strong, clear peak between 0.5 and 5 eV, but rises to 100 μm² per μm³ by 5 eV. The sphere's plasmon needs ε₁ near −3.5 and a small ε₂.", "From 0.63 eV to 2.13 eV, ε₁ is negative for one polarisation and positive for another. But to count as hyperbolic it has to be larger in size than ε₂ in both, and no such range is 0.05 eV wide. Within that stretch it comes nearest at 0.76 eV, where ε is −14 + 39i along a, −30 + 48i along b and 17 + 38i along c."]}, "run_times": {"this_property": ["r²SCAN single point with independent-particle optics (14 atoms, 288 k-points, 144-point k-mesh for the optics, 145 bands, k·p interpolation between the k-points): 76 s on 16 vCPUs (Intel Xeon)."]}}